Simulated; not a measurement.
{"formula": "C11H11IN2O2", "space_group": "P-1", "property": "Bader charges", "method": {"name": "r²SCAN+rVV10, with Bader's analysis of the density", "program": "our DFT code", "known_error": "In our tests on over 100 crystals, our DFT code's and VASP's mean charges of an element differed by 0.01 e in the median, and by about 0.3 e at most, in perchlorates, where our DFT code's match a calculation with all the electrons."}, "notes": ["Sites are numbered by element in the order of the structure's list, and are given only where an element's atoms differ by 0.05 e or more.", "A Bader charge is not an oxidation state: in a salt it's usually smaller, and in an alloy it also counts how the atoms share the space.", "Our own script averages the atoms' charges, and gives any maximum of the density on a bond between two like atoms of a non-metal or metalloid to those atoms.", "The values leave out spin–orbit coupling.", "The remaining notes are on the crystal's structure and ground state.", "In a crystal of molecules, the gap in r²SCAN+rVV10 was typically 35 to 45% narrower than by G₀W₀ in our tests."], "values": {"mean_charges_e": {"C": 0.22, "H": 0.11, "O": -1.21, "N": -0.7, "I": 0.16}, "charges_of_unlike_sites_e": {"C1": -0.05, "C2": 0.94, "C3": 0.49, "C4": -0.05, "C5": 1.02, "C6": 0.0, "C7": 0.38, "C8": 0.02, "C9": -0.02, "C10": -0.27, "C11": 0.0, "H1": 0.08, "H2": 0.03, "H3": 0.04, "H4": 0.52, "H5": 0.03, "H6": 0.1, "H7": 0.06, "H8": 0.09, "H9": 0.07, "H10": 0.08, "H11": 0.07, "N1": -0.76, "N2": -0.63}, "mean_basin_volumes_Å3": {"C": 9.6, "H": 6.1, "O": 17.5, "N": 12.4, "I": 43.4}}, "structure": {"cell": {"a": 7.917, "b": 7.768, "c": 10.94, "alpha": 90, "beta": 77.79, "gamma": 57.87}, "sites": [["C", "2i", 0.1378, 0.0815, 0.1636], ["C", "2i", 0.1669, 0.9339, 0.2568], ["C", "2i", 0.2154, 0.7284, 0.219], ["C", "2i", 0.215, 0.4768, 0.0698], ["C", "2i", 0.2373, 0.6547, 0.0885], ["C", "2i", 0.2425, 0.323, 0.4714], ["C", "2i", 0.2557, 0.4901, 0.4992], ["C", "2i", 0.2651, 0.1882, 0.5588], ["C", "2i", 0.2927, 0.5209, 0.6138], ["C", "2i", 0.3023, 0.2191, 0.6732], ["C", "2i", 0.3173, 0.3845, 0.701], ["H", "2i", 0.0296, 0.0971, 0.11], ["H", "2i", 0.0832, 0.2287, 0.2151], ["H", "2i", 0.0999, 0.4816, 0.147], ["H", "2i", 0.2023, 0.7737, 0.4436], ["H", "2i", 0.1746, 0.4786, 0.9806], ["H", "2i", 0.2109, 0.3009, 0.3833], ["H", "2i", 0.2836, 0.027, 0.0948], ["H", "2i", 0.2511, 0.0612, 0.5372], ["H", "2i", 0.3028, 0.6513, 0.6351], ["H", "2i", 0.3476, 0.4096, 0.7892], ["H", "2i", 0.3621, 0.3335, 0.0658], ["O", "2i", 0.143, 0.9892, 0.3691], ["O", "2i", 0.2738, 0.7331, -0.0022], ["N", "2i", 0.2302, 0.6323, 0.4153], ["N", "2i", 0.2356, 0.5937, 0.299], ["I", "2i", 0.3251, 0.0158, 0.8045]], "relaxed_in": "r²SCAN+rVV10", "starting_structure": "a measured one from the Crystallography Open Database"}, "ground_state": {"method": "r²SCAN+rVV10", "program": "our DFT code", "energy_above_hull_meV_per_atom": 292, "magnetic_order": "none"}, "notes_on_the_results": {"notes": ["The remaining notes are on the crystal's structure and ground state.", "Its volume ends 10% smaller than in the measured structure from which it began. The calculation leaves out thermal and zero-point expansion."]}, "run_times": {"this_property": ["Our DFT code, r²SCAN+rVV10 single point with Bader charges (54 atoms, 75 k-points): 37 s on 16 vCPUs (AMD EPYC)."]}}